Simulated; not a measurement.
{"formula": "HfO2", "space_group": "P2_1/c", "property": "point defect", "of": {"defect": "interstitial H"}, "method": {"name": "HSE06 supercell at one k-point, with the atoms relaxed from where r²SCAN left them after a search in PBEsol, and corrected for its size, with r²SCAN's changes of energy in a larger supercell of 144 atoms", "program": "VASP 6.6.1, with our DFT code for the band gap and the permittivities, and pydefect 0.10.1 for the correction", "known_error": "Hydrogen's levels were 0.09 eV from measured ones on average in eight semiconductors, though in wide gaps it came out deep where a shallow state is also seen; those tests had no larger supercell and no relaxation in the hybrid."}, "notes": ["Charges from +1 to −1 were calculated, in a supercell of 72 atoms whose images lie 9.5 Å apart. There, at one mean-value k-point, away from Γ, VASP relaxed 20 defect structures with PBEsol, and then, with r²SCAN, the best at each charge that the defect held. A relaxation stops, often at its first step in the second functional, once it is predicted to gain under 4 meV more in the first or 8 meV in the second, and that gain is counted. One that runs out of steps may have up to 50 meV left. The size correction (after Kumagai and Oba) uses a static permittivity of 15 to 20 by axis.", "Only its likeliest places were calculated, so a lower one may have been missed. Only the nearest neighbours are listed, so longer bonds may be left out.", "The remaining notes are on the crystal's structure and ground state.", "The gap in r²SCAN is typically 20 to 30% too narrow, by our tests."], "caution": "Some of these results are doubtful; see the notes after them.", "structure": {"cell": {"a": 5.115, "b": 5.181, "c": 5.296, "beta": 99.48}, "sites": [["Hf", "4e", 0.2238, 0.0419, 0.2918], ["O", "4e", 0.0519, 0.7424, 0.5216], ["O", "4e", 0.4302, 0.1667, 0.6556]], "relaxed_in": "r²SCAN", "starting_structure": "a measured one from the Crystallography Open Database"}, "values": {"host_band_gap_eV": 5.72, "stable_charges": [1, -1], "transition_levels": [{"charges": "+1/-1", "above_valence_band_eV": 4.03, "below_conduction_band_eV": 1.69}]}, "ground_state": {"method": "r²SCAN", "program": "our DFT code", "energy_above_hull_meV_per_atom": 0, "magnetic_order": "none"}, "notes_on_the_results": {"notes": ["VASP then relaxed the perfect cell and four of the defect's structures in HSE06, on the same lattice. The perfect cell's atoms moved by up to 0.01 Å, which gained 0.02 eV, and the defect's structures were given the same moves beforehand. The valence-band top is the perfect cell's highest level, moved by r²SCAN's step from its k-point to the true top. The gap of 5.72 eV is HSE06's by our DFT code on r²SCAN's structure, plus the 0.03 eV by which relaxing widened it at the cell's k-point. These values leave out spin–orbit coupling, which hardly changes the ground state's gap.", "With r²SCAN, VASP also relaxed the states that are stable or nearly so in a larger supercell, of 144 atoms whose images lie 12.4 Å apart, and corrected them likewise. That changed their energies by −0.01 eV at +1, 0.00 eV at 0 and −0.01 eV at −1. HSE06 wasn't run in that cell, and its energies at those charges are given the same changes.", "As the Fermi level rises through the gap, the defect's charge goes from +1 to −1. (+1/−1) lies 4.03 eV above the valence-band top and 1.69 eV below the conduction-band bottom. It takes more than one electron at once (negative U), and there the charge 0 lies 1.36 eV higher.", "Counting from the valence-band top, the study from r²SCAN's energies, in HSE06's gap of 5.69 eV on r²SCAN's structure, has (+1/−1) at 3.89 eV.", "At a charge of +1, it has 1 O at 0.99 Å. At a charge of −1, it has 3 Hf at 1.97 to 2.33 Å and 4 O at 2.12 to 2.27 Å.", "The defect's own relaxation in HSE06 gained 0.02 eV at +1, 0.08 eV at 0 and 0.01 eV at −1.", "From H₂ gas at 1000 K and 1 bar, whatever else that would form, H⁺ costs −1.90 eV with the Fermi level at the valence-band top.", "HSE06 often makes so wide a gap too narrow, by a few tenths of an eV or, in the widest, by over 2 eV, so levels may lie further from one edge or both than is given, and one just inside the true gap may be missed."]}, "run_times": {"this_property": ["Our DFT code, r²SCAN single point (12 atoms, 72 k-points): 15 s on 4 vCPUs (Intel Xeon).", "Our DFT code, HSE06 single point with band energies (12 atoms, 40 k-points, bands at 5 k-points): 63 s on 16 vCPUs (Intel Xeon).", "Our DFT code, r²SCAN single point with band energies (12 atoms, 126 k-points, bands at 4 k-points): 15 s on 4 vCPUs (Intel Xeon).", "Our DFT code, r²SCAN DFPT Γ-point phonons, permittivity and Born charges with their ground state (12 atoms, 72 k-points, further k-points of its own for the field's response): 29 s on 16 vCPUs (Intel Xeon).", "pydefect, finite-size charge corrections, 30 runs: 2 to 5 s each on 4 vCPUs, summing to 73 s.", "Its runs, timed or not, include those on the perfect crystal, and the semilocal search for the defect's structures."]}}